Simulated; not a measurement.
{"formula": "NiPd4Ag", "space_group": "P4/mmm", "property": "electric field gradients and quadrupole couplings", "method": {"name": "r²SCAN", "program": "our DFT code", "known_error": "In our tests on 74 crystals, none a known magnet or with a U, 83 quadrupole couplings lay typically 10% from the measured ones, but small ones can be far off, and in four salts with nearly degenerate d orbitals Fe's Mössbauer splittings were mostly 1.6 to 3 times too large."}, "notes": ["The gradients are for atoms at rest. Vzz is the tensor's principal value of largest size. A coupling is the size of eQVzz/h, for the isotope's tabulated quadrupole moment Q (Stone, IAEA, INDC(NDS)-0833, 2021). A site's number counts its element's sites in the structure's order.", "The gradient at Ni is less sure than the known error says. In our repeats of gradients over 0.3 × 10²¹ V/m² that passed our other checks, our DFT code's and VASP's sizes differed by over a quarter at 17 of 48 sites of Ni and 12 of 44 of Ir, against 4% of all others.", "The gradients are those of the magnetic state, whose order, uneven filling of the orbitals or slight distortion can give a site a gradient or an asymmetry that the structure's symmetry forbids. Where it makes a site's atoms differ, the largest is given. An NQR line leaves out the hyperfine field of that order, which would split it.", "The remaining notes are on the crystal's structure and ground state.", "r²SCAN can give a metal moments that are too large, or that the real one lacks, and can choose the wrong order."], "caution": "Some of these results are doubtful; see the notes after them.", "values": {"sites": {"Ni": {"Vzz_1e21_V_per_m2": 3.29, "asymmetry": 0.0, "Vzz_axis": "along c", "isotope": "61Ni", "quadrupole_coupling_size_MHz": 12.9, "highest_NQR_line_MHz": 6.45}, "Pd1": {"Vzz_1e21_V_per_m2": -1.49, "asymmetry": 0.0, "isotope": "105Pd", "quadrupole_coupling_size_MHz": 23.7, "highest_NQR_line_MHz": 7.11}, "Pd2": {"Vzz_1e21_V_per_m2": 0.29, "asymmetry": 0.0, "isotope": "105Pd", "quadrupole_coupling_size_MHz": 4.6, "highest_NQR_line_MHz": 1.38}, "Ag": {"Vzz_1e21_V_per_m2": -1.64, "asymmetry": 0.0}}}, "structure": {"cell": {"a": 2.775, "c": 11.398}, "sites": [["Ni", "1a", 0, 0, 0], ["Pd", "2g", 0, 0, 0.3192], ["Pd", "2h", 0.5, 0.5, 0.1454], ["Ag", "1d", 0.5, 0.5, 0.5]], "relaxed_in": "r²SCAN", "starting_structure": "a calculated one from the Alexandria database"}, "ground_state": {"method": "r²SCAN", "program": "our DFT code", "energy_above_hull_meV_per_atom": 6, "magnetic_order": "ferromagnetic", "kind_of_order_is_decided_in_this_method": false}, "notes_on_the_results": {"notes": ["By Löwdin's projections, Ni's d orbitals hold 8.67 electrons, and dxy + dx²−y² − (dxz + dyz)/2 − dz² is +0.13, with z along the axis of Vzz. These counts move charge from anions to cations, so they compare only between sites with like neighbours, and to about 0.03 electron. A positive imbalance makes Vzz more positive, but uneven p orbitals, which aren't counted, often outweigh it.", "The gradient at Pd1 and Pd2 is what is left of large parts that cancel. In our repeats of gradients over 0.3 × 10²¹ V/m² that passed our other checks, our DFT code's and VASP's sizes differed by over a quarter at 3 of 36 sites of Pd and 12 of 55 of Pt.", "At Pd1, Pd2 and Ag, a coarser mesh of k-points may change the gradient by up to a quarter, or by 0.04 × 10²¹ V/m² where it is small.", "The remaining notes are on the crystal's structure and ground state.", "The magnetic order is undecided, since the lowest states are too close to rank with confidence."]}, "run_times": {"this_property": ["Our DFT code, r²SCAN single point with electric field gradients, 2 runs (6 atoms, spin-polarised): 55 s (2,048 k-points) and 61 s (4,410 k-points) on 16 vCPUs (AMD EPYC).", "Our DFT code, r²SCAN single point (6 atoms, 1,296 k-points, spin-polarised): 82 s on 4 vCPUs (AMD EPYC).", "Together these used 36 vCPU-minutes."]}}